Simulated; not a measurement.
{"formula": "Cs2NaVSe4", "space_group": "P2_1/m", "property": "relaxed structure and formation energy", "method": {"name": "r²SCAN+rVV10", "program": "dft"}, "notes": ["The hull is built from a list of measured and predicted phases of these elements, in the same method. Most of those were relaxed by a learned potential and then loosely by DFT, which in a few left the potential's cell as it was.", "In our tests the cohesive energies of 22 transition metals missed by 0.4 eV per atom on average, and a compound carries its elements' errors in proportion.", "A label such as Cs1 counts that element's sites, in the structure's order.", "The formation energy is relative to bcc Cs, bcc Na, bcc V and trigonal Se.", "Our list of phases has no other structure of this formula, so none was compared.", "The gap in r²SCAN+rVV10 is typically 20 to 30% too narrow, by our tests."], "structure": {"cell": {"a": 7.244, "b": 7.375, "c": 10.017, "beta": 89.72}, "sites": [["Cs", "2e", 0.1039, 0.25, 0.166], ["Cs", "2e", 0.6959, 0.25, 0.5131], ["Na", "2e", 0.5906, 0.25, 0.9665], ["V", "2e", 0.2193, 0.25, 0.7392], ["Se", "2e", 0.1951, 0.25, 0.515], ["Se", "2e", 0.9313, 0.25, 0.8287], ["Se", "4f", 0.3776, -0.0023, 0.8046]], "relaxed_in": "r²SCAN+rVV10", "before_relaxation": {"source": "a guess, made by putting other elements into another crystal's structure, and relaxing or resizing it with learned potentials", "space_group": "P2_1/m", "cell": {"a": 7.464, "b": 7.522, "c": 10.185, "beta": 91.77}, "sites": [["Cs", "2e", 0.0997, 0.25, 0.164], ["Cs", "2e", 0.6972, 0.25, 0.4894], ["Na", "2e", 0.5888, 0.25, 0.9554], ["V", "2e", 0.2013, 0.25, 0.7459], ["Se", "2e", 0.1985, 0.25, 0.5231], ["Se", "2e", 0.9142, 0.25, 0.8141], ["Se", "4f", 0.345, 0.0018, 0.8245]]}}, "values": {"formation_energy_eV_per_atom": -1.256, "energy_above_hull_meV_per_atom": 0, "cohesive_energy_eV_per_atom": 3.56, "band_gap_eV": 1.46, "gap_is_direct": false, "least_direct_gap_eV": 1.52, "density_g_per_cm3": 4.07, "volume_Å3_per_atom": 33.44, "magnetic_order": "none", "dimensions_of_bonding": 3, "is_polar": false, "nearest_neighbours_Å": {"V–Se": 2.25, "Na–Se": 2.82, "Cs–Se": 3.56}, "neighbours": {"Cs1": "8 Se at 3.56 to 4.19 Å and 1 Na at 4.04 Å [2 more Se at 4.52 Å]", "Cs2": "9 Se at 3.60 to 4.15 Å and 1 V at 4.12 Å", "Na": "5 Se (1 at 2.82, 2 at 2.92 and 2 at 2.94 Å) [NaSe₅ square pyramid]", "V": "4 Se (1 at 2.25, 1 at 2.27 and 2 at 2.28 Å) [VSe₄ tetrahedron]", "Se1": "1 V at 2.25 Å and 5 Cs at 3.56 to 3.78 Å", "Se2": "1 V at 2.27 Å, 1 Na at 2.82 Å and 4 Cs (1 at 3.60, 1 at 3.61 and 2 at 3.70 Å)", "Se3": "1 V at 2.28 Å, 2 Na at 2.92 and 2.94 Å and 4 Cs at 3.71 to 4.19 Å"}, "shortest_distances_of_other_pairs_Å": {"Na–V": 3.53, "Na–Na": 3.97}, "lowest_mixture_of_other_formulas": [{"formula": "Cs3VSe4", "space_group": "Pnma", "share_of_atoms": 0.667, "formation_energy_eV_per_atom": -1.328, "structure_is_from": "Alexandria"}, {"formula": "Na3VSe4", "space_group": "P-42_1c", "share_of_atoms": 0.333, "formation_energy_eV_per_atom": -1.077, "structure_is_from": "our own calculations"}], "energy_above_that_mixture_meV_per_atom": -12}, "notes_on_the_results": {"notes": ["DFT reaches this structure both by itself and after a learned potential has taken the relaxation's first steps. No distortion of lower symmetry was looked for, except any that an order of spins or orbitals brings, so the crystal may be unstable against one.", "Through its 5 Se, Na shares edges with 2 Na and 1 V, and corners with 3 V. Through its 4 Se, V shares an edge with 1 Na, and corners with 3 Na. That count leaves out Cs.", "No moments survive from a start with parallel spins.", "The band gap is indirect, from a point near k = (0.42, 0, −0.33) to the zone-boundary point k = (0.5, 0.5, 0). The least direct gap lies at a point near k = (0.37, 0, −0.35). Here k is in the reciprocal axes of the conventional cell."], "on_the_method": {"known_error": "On compounds with a large volume per atom in our tests, it missed measured formation enthalpies by 0.06 eV per atom and volumes by 1.7% on average. Its competing phases and elements may have used any of our builds. Put on one zero, their energies agreed within 0.13 meV per atom in nine of ten, but about one magnetic run in fifty ended in another state."}}, "run_times": {"relaxation_and_ground_state": ["The learned potential PET-OMat, first guess at the structure, which DFT may not use (16 atoms): 10 s on 4 vCPUs (AMD EPYC).", "r²SCAN+rVV10 single point, 3 runs (16 atoms): from 9 s (3×3×3 k-mesh, spin-polarised) to 15 s (72 k-points) on 16 vCPUs, summing to 39 s.", "r²SCAN+rVV10 relaxation, 2 runs (16 atoms): 18 s (3×3×3 k-mesh, 7 steps) and 19 s (12 k-points, 6 steps) on 16 vCPUs (Intel Xeon).", "r²SCAN+rVV10 single point with band energies, 4 runs (16 atoms, 24 k-points): from 7 s (bands at 10 k-points) to 26 s (bands at 55 k-points) on 16 vCPUs (Intel Xeon), summing to 69 s.", "Together these used 39 vCPU-minutes."]}}